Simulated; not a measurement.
{"formula": "YNiAs2", "space_group": "P4/nmm", "property": "relaxed structure and formation energy", "method": {"name": "r²SCAN", "program": "dft", "known_error": "On compounds other than oxides and halides in our tests, it missed measured formation enthalpies by 0.06 eV per atom and volumes by 1.6% on average. Its competing phases and elements may have used any of our builds. Put on one zero, their energies agreed within 0.13 meV per atom in nine of ten, but about one magnetic run in fifty ended in another state."}, "notes": ["A learned potential took the relaxation's first steps, and DFT finished it. No distortion of lower symmetry was looked for, except any that an order of spins or orbitals brings, so the crystal may be unstable against one.", "The hull is built from a list of measured and predicted phases of these elements, in the same method. Most of those were relaxed by a learned potential and then loosely by DFT, which in a few left the potential's cell as it was.", "In our tests the cohesive energies of 22 transition metals missed by 0.4 eV per atom on average, and a compound carries its elements' errors in proportion.", "The states at the Fermi level are averaged over about 0.1 eV.", "A label such as As1 counts that element's sites, in the structure's order.", "The formation energy is relative to hcp Y (ferromagnetic in r²SCAN, unlike the real metal; the moments lower that metal by about 40 meV per Y atom), ferromagnetic fcc Ni and black As (not its usual form).", "Our list of phases has no other structure of this formula, so none was compared."], "structure": {"origin_choice": 2, "cell": {"a": 3.933, "c": 9.444}, "sites": [["Y", "2c", 0.25, 0.25, 0.2603], ["Ni", "2a", 0.75, 0.25, 0], ["As", "2b", 0.75, 0.25, 0.5], ["As", "2c", 0.25, 0.25, 0.8622]], "relaxed_in": "r²SCAN", "before_relaxation": {"source": "a calculated one from the Alexandria database", "space_group": "P4/nmm", "origin_choice": 2, "cell": {"a": 3.966, "c": 9.439}, "sites": [["Y", "2c", 0.25, 0.25, 0.2592], ["Ni", "2a", 0.75, 0.25, 0], ["As", "2b", 0.75, 0.25, 0.5], ["As", "2c", 0.25, 0.25, 0.8593]]}}, "values": {"formation_energy_eV_per_atom": -0.961, "energy_above_hull_meV_per_atom": 97, "cohesive_energy_eV_per_atom": 4.59, "band_gap_eV": 0.0, "states_at_fermi_level_per_eV_per_atom": 0.77, "unenhanced_sommerfeld_coefficient_mJ_per_K2_per_mol_of_atoms": 1.82, "density_g_per_cm3": 6.76, "volume_Å3_per_atom": 18.26, "magnetic_order": "none", "dimensions_of_bonding": 3, "is_polar": false, "nearest_neighbours_Å": {"Ni–As": 2.36, "As–As": 2.78, "Y–As": 3.0}, "neighbours": {"Y": "8 As (4 at 3.00 and 4 at 3.01 Å) and 4 Ni at 3.15 Å [1 more As at 3.76 Å]", "Ni": "4 As at 2.36 Å, 4 Ni at 2.78 Å and 4 Y at 3.15 Å [NiAs₄ tetrahedron]", "As1": "4 As at 2.78 Å and 4 Y at 3.00 Å", "As2": "4 Ni at 2.36 Å and 4 Y at 3.01 Å"}, "shortest_distances_of_other_pairs_Å": {"Y–Y": 3.93}, "lowest_mixture_of_other_formulas": [{"formula": "YAs", "space_group": "Fm-3m", "share_of_atoms": 0.5, "formation_energy_eV_per_atom": -1.816, "structure_is_from": "the Materials Project"}, {"formula": "Ni11As8", "space_group": "P4_12_12", "share_of_atoms": 0.339, "formation_energy_eV_per_atom": -0.309, "structure_is_from": "the Materials Project"}, {"formula": "NiAs2", "space_group": "Pnnm", "share_of_atoms": 0.161, "formation_energy_eV_per_atom": -0.28, "structure_is_from": "the Materials Project"}], "energy_above_that_mixture_meV_per_atom": 97}, "notes_on_the_results": {"notes": ["Through its 8 As, Y shares faces with 4 Y, edges with 4 Y and 4 Ni, and corners with 4 Y and 8 Ni. Through its 4 As, Ni shares edges with 4 Y and 4 Ni, and corners with 8 Y and 4 Ni (Ni–As–Ni 113°).", "No lower state came from starting with parallel or opposed spins. The first, coarse run had moments, which died in the relaxation."]}, "run_times": {"relaxation_and_ground_state": ["The learned potential PET-OMat, first guess at the structure, which DFT may not use (8 atoms): 9 s on 4 vCPUs (AMD EPYC).", "r²SCAN single point, 8 runs: from 11 s (8 atoms, 256 k-points, light settings) to 32 s (16 atoms, 128 k-points, spin-polarised, light settings) on 4 vCPUs (AMD EPYC), summing to 2.3 min.", "r²SCAN single point, 2 runs (16 atoms, 128 k-points, spin-polarised, light settings): 13 to 26 s each on 16 vCPUs (AMD EPYC).", "r²SCAN relaxation, 2 runs (8 atoms, 256 k-points, spin-polarised, 7 steps): 16 s each on 16 vCPUs (AMD EPYC).", "r²SCAN single point with band energies (8 atoms, 294 k-points, bands at 160 k-points): 17 s on 4 vCPUs (AMD EPYC).", "Together these used 30 vCPU-minutes."]}}